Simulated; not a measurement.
{"formula": "La5Ag2Al", "space_group": "I4/mcm", "property": "relaxed structure and formation energy", "method": {"name": "r²SCAN", "program": "dft", "known_error": "On alloys and other crystals with few anions or none in our tests, it missed measured formation enthalpies by 0.05 eV per atom and volumes by 1.5% on average."}, "notes": ["A learned potential took the relaxation's first steps, and DFT finished it. No distortion of lower symmetry was looked for, except any that an order of spins or orbitals brings, so the crystal may be unstable against one.", "The hull is built from a list of measured and predicted phases of these elements, in the same method. Most of those were relaxed by a learned potential and then loosely by DFT, which in a few left the potential's cell as it was.", "In our tests the cohesive energies of 22 transition metals missed by 0.4 eV per atom on average, and a compound carries its elements' errors in proportion.", "The states at the Fermi level are averaged over about 0.1 eV.", "A label such as La1 counts that element's sites, in the structure's order.", "The formation energy is relative to double hcp La, fcc Ag and fcc Al.", "Our list of phases has no other structure of this formula, so none was compared."], "caution": "Some of these results are doubtful; see the notes after them.", "structure": {"cell": {"a": 8.503, "c": 13.442}, "sites": [["La", "4c", 0, 0, 0], ["La", "16l", 0.1619, 0.6619, 0.1532], ["Ag", "8h", 0.3734, 0.8734, 0], ["Al", "4a", 0, 0, 0.25]], "relaxed_in": "r²SCAN", "before_relaxation": {"source": "a calculated one from the Alexandria database", "space_group": "I4/mcm", "cell": {"a": 8.516, "c": 13.267}, "sites": [["La", "4c", 0, 0, 0], ["La", "16l", 0.163, 0.663, 0.1542], ["Ag", "8h", 0.3732, 0.8732, 0], ["Al", "4a", 0, 0, 0.25]]}}, "values": {"formation_energy_eV_per_atom": -0.227, "energy_above_hull_meV_per_atom": 36, "cohesive_energy_eV_per_atom": 3.85, "band_gap_eV": 0.0, "states_at_fermi_level_per_eV_per_atom": 1.04, "unenhanced_sommerfeld_coefficient_mJ_per_K2_per_mol_of_atoms": 2.45, "density_g_per_cm3": 6.4, "volume_Å3_per_atom": 30.37, "magnetic_order": "ferromagnetic", "kind_of_order_is_decided_in_this_method": true, "net_moment_μB_per_formula_unit": 0.76, "dimensions_of_bonding": 3, "is_polar": false, "nearest_neighbours_Å": {"Ag–Ag": 3.05, "La–Ag": 3.22, "La–Al": 3.36}, "neighbours": {"La1": "4 Ag at 3.35 Å, 2 Al at 3.36 Å and 8 La at 3.79 Å", "La2": "3 Ag (2 at 3.22 and 1 at 3.27 Å), 6 La (1 at 3.36, 4 at 3.79 and 1 at 3.89 Å) and 2 Al at 3.44 Å", "Ag": "1 Ag at 3.05 Å and 8 La (4 at 3.22, 2 at 3.27 and 2 at 3.35 Å)", "Al": "10 La (2 at 3.36 and 8 at 3.44 Å)"}, "lowest_mixture_of_other_formulas": [{"formula": "LaAg", "space_group": "Pnma", "share_of_atoms": 0.5, "formation_energy_eV_per_atom": -0.268, "structure_is_by_analogy": true}, {"formula": "La3Al", "space_group": "P6_3/mmc", "share_of_atoms": 0.5, "formation_energy_eV_per_atom": -0.259, "structure_is_from": "the Materials Project"}], "energy_above_that_mixture_meV_per_atom": 36}, "notes_on_the_results": {"notes": ["DFT often gives a metal weak moments that the real one lacks, so this one's may not be real."]}, "run_times": {"relaxation_and_ground_state": ["The learned potential PET-MAD, first guess at the structure, which DFT may not use (16 atoms): 11 s on 4 vCPUs (AMD EPYC).", "r²SCAN single point, 5 runs (16 atoms): from 10 s (75 k-points, light settings) to 1.8 min (75 k-points, spin-polarised, light settings) on 4 vCPUs (AMD EPYC), summing to 4.5 min.", "r²SCAN single point, 5 runs (16 atoms): from 14 s (200 k-points) to 95 s (200 k-points, spin-polarised) on 16 vCPUs, summing to 5.3 min.", "r²SCAN relaxation (16 atoms, 5×5×5 k-mesh, spin-polarised, 7 steps): 2.5 min on 16 vCPUs (AMD EPYC).", "r²SCAN single point with band energies (16 atoms, 200 k-points, bands at 61 k-points, spin-polarised): 83 s on 16 vCPUs (Intel Xeon).", "Together these used 2.8 vCPU-hours."]}}